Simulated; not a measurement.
{"step": "Al(acac)I* → Al(acac)* + I*", "abbreviations": {"acac": "acetylacetonate, C5H7O2"}, "face": "NiAl(100)", "about": "Part of a network of reactions for the thermal atomic layer deposition of NiAl on itself. The slab was cut from the crystal at rev-vdW-DF2's lattice (a = 2.881 Å), and is 8.6 Å thick, with its lowest 57% of atoms held and Al outermost. In rev-vdW-DF2 its surface energy is 26% above that of the lowest face that was tried, (110), at chemical potentials midway between those of the film's equilibria with its two neighbouring solids. In rev-vdW-DF2's tests of this slab with Cl, CO and an adatom, a finer k-mesh than the energies' moved an energy of adsorption by up to 0.02 eV (1.4%), a wider cell (where the site was the same) by 0.007 eV (0.4%), and more held layers by 0.03 eV (1.9%), where the percentages are of those energies' mean size.", "method": "Plane-wave PAW DFT in our DFT code. rev-vdW-DF2 made the structures and vibrations, from starts that learned potentials proposed, and r²SCAN+rVV10, optB88-vdW and RPBE are single points on those structures. optB88-vdW is close kin to rev-vdW-DF2, so their agreement shows little, and RPBE has no dispersion, so it binds large fragments too weakly. A star marks what is adsorbed. Each fragment is alone in its cell on a clean face, where a film that grows is crowded and rough. Energies are electronic, with no zero-point energy unless they say so. The slab is Al48Ni36, with its lowest 48 atoms held, in a cell of 1.00 nm² by 25 Å, with a dipole correction. Its k-mesh is 2×2 shifted for structures and 3×3 shifted for energies, which are extrapolated from a Gaussian smearing of 0.2 eV. Each energy had a search for lower electronic states. rev-vdW-DF2's also tested for a magnet, and the other methods have spin only where it found one. Wavenumbers are with the slab held still, so by the reduced mass the stretch of a bond to one of its atoms is too low, by up to about half where that atom is much the lighter. Reactants and products are each at their lowest found, and apart, from runs that aren't among those timed here. Atoms count as bonded within 1.22 times the sum of their covalent radii plus 0.1 Å, and hollows of different stacking aren't told apart.", "search": "The learned potential PET-MAD began 18 scans and 40 guesses with the bonds half made, and refined the lowest, which it also tried at 24 other places. Another learned potential climbed from 32 copies of the lowest tops. DFT tried 3 of the lowest paths, and a lower one may exist. Moves between sites and conformers are taken to be faster than the step. One calculator jumped between all these structures, which is the likely cause of any warning on its trajectory's energy.", "known_errors": ["Against 15 barriers of small molecules on Ru, Rh, Ir and NiAl, derived from measurements (three are those of functionals that match molecular beams, one of them RPBE), the mean absolute error was 0.41 eV (46% of the mean size) in rev-vdW-DF2, 0.50 (55%) in r²SCAN+rVV10, 0.35 (39%) in optB88-vdW and 0.16 (18%) in RPBE. On average rev-vdW-DF2 put the 7 from the gas 0.56 eV (77%) too low, the 5 splittings on the surface 0.29 eV (31%) too low and the 3 recombinations 0.28 eV (22%) too high. In rev-vdW-DF2, 29 differences between them of over 0.2 eV (0.87 on average) were 58% off, and 86% had the right sign. So rev-vdW-DF2 missed our pass mark (0.2 eV and 25%, with differences under 50% off and 85% right in sign). RPBE met it. Trends between faces are barely tested. No measured case had a halogen, a precursor or a large ligand, or was on Mo or a silicide.", "In all 26 whole reactions that were checked against tabulated enthalpies (of metal halides, carbonyls and RuO₄), all four methods put the way from the gaseous precursor to the film too far uphill, by a mean 1.6 to 1.9 eV a molecule (47% to 57% of the mean size). Their spread doesn't show this error, and how it's shared among the steps is unknown.", "A random 162 steps were searched again on PET-MAD alone, about three times as hard and from another seed. In rev-vdW-DF2 its top was over 0.1 eV lower (about 14% of a typical barrier) in 24, and that much higher in 11. Only 10 of the lower ones were converged saddles that lead to the products, and those were at most 0.5 eV lower.", "As a test of the program alone, VASP made r²SCAN+rVV10 single points on the same structures for 1099 steps of smaller fragments without spin. Its barriers differed from our DFT code's by a mean 0.004 eV (0.6% of their mean size), and by at most 0.03."], "outcome": "The top is a saddle that was converged on DFT's forces, with a negative curvature along its mode. DFT relaxations from its two sides gave the structures before and after it. Those could stop at 0.05 eV/Å, so either may be a shelf and no true minimum.", "top_above_the_reactants_eV": {"rev-vdW-DF2": 0.38, "r²SCAN+rVV10": 0.54, "optB88-vdW": 0.5, "RPBE": 0.61, "range": "0.23 eV, 45% of their mean size (0.16 eV without RPBE)"}, "reaction_energy_eV": {"rev-vdW-DF2": 0.21, "r²SCAN+rVV10": 0.32, "optB88-vdW": 0.35, "RPBE": 0.25, "range": "0.14 eV, 50% of their mean size (0.14 eV without RPBE)", "signs": "agree"}, "rates": {"about": "By transition-state theory, at kT/h over the highest in free energy of the top and the two sides, with no tunnelling, diffusion or count of equivalent paths. Where two fragments meet, a constant is per site, and is to be multiplied by both coverages. The adsorbate's atoms vibrate harmonically on a rigid slab, with imaginary modes and those under 50 cm⁻¹ raised to that, which understates the entropy of what is loosely bound.", "°C": [200, 300, 400], "forward": {"rev-vdW-DF2_zero_point_change_to_the_top_eV": 0.02, "rev-vdW-DF2_prefactor_over_the_top_at_300_°C_per_s": "7.5e+12", "log10_rate_constant_per_s": {"rev-vdW-DF2": [8.5, 9.3, 9.9], "r²SCAN+rVV10": [6.9, 8.0, 8.8], "optB88-vdW": [7.4, 8.4, 9.1], "RPBE": [6.1, 7.3, 8.2], "range": [2.4, 2.0, 1.7], "range_without_RPBE": [1.6, 1.3, 1.1]}}, "backward": {"rev-vdW-DF2_zero_point_change_to_the_top_eV": 0.01, "rev-vdW-DF2_prefactor_over_the_top_at_300_°C_per_s": "8.4e+11", "log10_rate_constant_per_s": {"rev-vdW-DF2": [10.0, 10.3, 10.5], "r²SCAN+rVV10": [9.6, 10.0, 10.3], "optB88-vdW": [10.3, 10.6, 10.8], "RPBE": [8.0, 8.7, 9.1], "range": [2.3, 1.9, 1.7], "range_without_RPBE": [0.7, 0.6, 0.5]}}}, "in_rev-vdW-DF2": {"apart": {"Al(acac)I*": "C to 1 Al (×2); O to 1 Al (×2)", "Al(acac)*": "Al to 4 Al; C to 1 Al; O to 1 Al (×2)", "I*": "I to 2 Al"}, "along_the_path": {"before": {"eV_against_the_top_on_the_structures_mesh": -0.04, "parting_Al1–I16_Å": 2.9, "bonded": "Al to 4 Al; C to 1 Al; O to 1 Al (×2); I to 1 Al"}, "top": {"eV_against_the_top_on_the_structures_mesh": 0.0, "parting_Al1–I16_Å": 3.29, "bonded": "Al to 3 Al; C to 1 Al; O to 1 Al (×2); I to 2 Al"}, "after": {"eV_against_the_top_on_the_structures_mesh": -0.03, "parting_Al1–I16_Å": 3.73, "bonded": "Al to 3 Al; C to 1 Al; O to 1 Al (×2); I to 2 Al"}}, "at_the_top": {"bonds_to_the_slab_Å": {"Al1–Al(s)": [2.78, 2.79, 3.06], "C6–Al(s)": [2.15], "O7–Al(s)": [1.85], "O15–Al(s)": [1.88], "I16–Al(s)": [2.73, 3.21]}, "own_bonds_Å": {"C2–C6": 1.52, "Al1–O7": 1.88, "C6–O7": 1.49, "C6–C8": 1.47, "C8–C10": 1.36, "C10–C11": 1.49, "Al1–O15": 1.95, "C10–O15": 1.4}, "bader_charge_e": -2.3, "bader_charges_e": {"Al1": 0.98, "C2": 0.03, "C6": -0.11, "O7": -1.45, "C8": -0.09, "C10": 0.36, "C11": 0.03, "O15": -1.46, "I16": -0.68}, "work_function_eV": {"clean": 4.22, "with_it": 3.72}, "largest_move_of_a_slab_atom_Å": 0.19, "wavenumbers_cm-1": "22i 53 86 94 102 118 151 171 194 200 229 253 268 275 330 340 379 410 470 493 510 566 690 737 829 862 924 989 1004 1012 1049 1138 1165 1274 1351 1359 1404 1412 1421 1434 1578 2900 2904 2954 2962 3025 3026 3056", "structure_Å": "Al1 0.00 0.00 2.07; C2 -3.79 0.20 3.03; H3 -4.61 0.85 3.38; H4 -3.17 -0.08 3.90; H5 -4.24 -0.72 2.63; C6 -2.95 0.89 1.97; O7 -1.84 -0.05 1.66; C8 -2.43 2.18 2.47; H9 -3.15 2.79 3.01; C10 -1.15 2.66 2.40; C11 -0.65 3.85 3.15; H12 -1.48 4.44 3.57; H13 0.01 3.52 3.97; H14 -0.04 4.50 2.50; O15 -0.14 1.93 1.78; I16 2.98 1.31 2.55; Al(s) -1.66 -0.30 -0.16; Al(s) 0.79 -1.80 0.11; Al(s) 0.05 2.19 -0.07; Al(s) -3.92 1.27 0.09; Al(s) 4.02 2.94 -0.01; Al(s) 2.48 0.56 -0.03"}}, "run_times": ["a search for a fragment's poses with the learned potential PET-MAD (100 atoms): 1,042 s on 16 vCPUs (AMD EPYC).", "a search for a step's saddles with the learned potential PET-MAD (100 atoms): 1,244 s on 16 vCPUs (Intel Xeon).", "rev-vdW-DF2 search for a saddle and its ends in our DFT code, with the learned potential PET-MAD choosing the steps, 2 runs (100 atoms): 437 to 553 s each on 16 vCPUs (AMD EPYC, Intel Xeon).", "rev-vdW-DF2 relaxation of a slab in our DFT code (84 atoms): 53 s on 16 vCPUs (Intel Xeon).", "rev-vdW-DF2 single point on a slab in our DFT code, with a search for lower electronic states, 3 runs (84 to 100 atoms): 25 to 588 s each on 16 vCPUs (AMD EPYC, Intel Xeon).", "r²SCAN+rVV10 single point on a slab in our DFT code, with a search for lower electronic states, 2 runs (84 to 100 atoms): 214 to 242 s each on 16 vCPUs (Intel Xeon).", "optB88-vdW single point on a slab in our DFT code, with a search for lower electronic states, 2 runs (84 to 100 atoms): 37 to 104 s each on 16 vCPUs (AMD EPYC, Intel Xeon).", "RPBE single point on a slab in our DFT code, with a search for lower electronic states, 2 runs (84 to 100 atoms): 42 to 58 s each on 16 vCPUs (Intel Xeon).", "searches for saddles and their ends with a learned potential, and not DFT (100 atoms): 7 s on one shared H100.", "rev-vdW-DF2 force constants of an adsorbate by finite differences in our DFT code, 3 runs (100 atoms): 363 to 586 s each on 16 vCPUs (AMD EPYC)."]}